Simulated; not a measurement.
{"formula": "BiN2F5", "space_group": "Immm", "property": "Seebeck coefficient against doping and temperature", "of": {"carriers": "holes"}, "method": {"name": "Boltzmann equation at a constant relaxation time, on r²SCAN's bands with spin–orbit coupling and without rVV10", "program": "The DFT code and BoltzTraP2 26.3.1", "known_error": "In our only tests with gaps over 1 eV in r²SCAN, on three oxides and TiCoSb, whose gaps reach 2.2 eV, it fell short of all 14 measured coefficients, typically by a third."}, "notes": ["BoltzTraP2 interpolated the bands from 186 k-points that symmetry leaves distinct, and misses further points near the edges by about 1 meV.", "Each mass is that of one parabolic band with as many holes and the same conductivity or Seebeck coefficient.", "While one sign of carrier conducts, the coefficient depends on how the relaxation time changes with energy, and not on its length. The second set of values has scattering in proportion to the density of states, which in doped crystals missed measurements by more, nearly always falling short, and sometimes had the wrong sign.", "Doping only moves the Fermi level in the static crystal's bands, which is crude at 10²¹ per cm³. Phonon drag and polarons are left out, and whether the crystal can be so doped or so heated isn't calculated."], "caution": "Some of these results are doubtful; see the notes after them.", "structure": {"cell": {"a": 4.274, "b": 7.269, "c": 8.795}, "sites": [["Bi", "2a", 0, 0, 0], ["N", "4h", 0, 0.0752, 0.5], ["F", "2b", 0, 0.5, 0.5], ["F", "8l", 0, 0.1897, 0.1587]], "relaxed_in": "r²SCAN+rVV10", "starting_structure": "a calculated one from the Alexandria database"}, "values": {"net_doping_per_cm3": [1e+18, 1e+19, 1e+20, 1e+21], "seebeck_coefficient_microvolt_per_K": {"300 K": [830, 631, 433, 230], "600 K": [858, 660, 461, 260], "900 K": [887, 689, 490, 291]}, "seebeck_coefficient_with_scattering_by_density_of_states_microvolt_per_K": {"300 K": [839, 640, 441, 238], "600 K": [868, 669, 471, 271], "900 K": [900, 702, 504, 305]}, "seebeck_coefficient_by_axis_microvolt_per_K": {"a": {"300 K": [863, 665, 466, 269], "600 K": [934, 737, 538, 341], "900 K": [979, 781, 583, 385]}, "b": {"300 K": [827, 628, 430, 226], "600 K": [849, 651, 452, 251], "900 K": [870, 671, 473, 272]}, "c": {"300 K": [858, 660, 461, 262], "600 K": [912, 714, 516, 318], "900 K": [962, 764, 565, 368]}}, "conductivity_over_relaxation_time_1e18_per_ohm_m_s": {"300 K": [0.0028, 0.028, 0.28, 2.7], "600 K": [0.0017, 0.017, 0.17, 1.6], "900 K": [0.0012, 0.012, 0.12, 1.2]}, "conductivity_over_relaxation_time_by_axis_1e18_per_ohm_m_s": {"a": {"300 K": [0.00017, 0.0017, 0.017, 0.17], "600 K": [0.00017, 0.0017, 0.017, 0.17], "900 K": [0.00017, 0.0017, 0.017, 0.17]}, "b": {"300 K": [0.0075, 0.075, 0.75, 7.3], "600 K": [0.0045, 0.045, 0.45, 4.3], "900 K": [0.003, 0.03, 0.29, 2.8]}, "c": {"300 K": [0.00057, 0.0057, 0.057, 0.57], "600 K": [0.0005, 0.005, 0.05, 0.49], "900 K": [0.00047, 0.0047, 0.047, 0.47]}}, "fermi_level_below_the_valence_band_top_eV": {"300 K": [-0.21, -0.15, -0.09, -0.03], "600 K": [-0.46, -0.34, -0.22, -0.1], "900 K": [-0.72, -0.54, -0.36, -0.18]}, "conductivity_mass_in_electron_masses": {"300 K": [10, 10, 10, 11], "600 K": [16, 16, 16, 17], "900 K": [23, 23, 24, 24]}, "seebeck_mass_in_electron_masses": {"300 K": [14, 14, 13, 12], "600 K": [8.4, 8.4, 8.4, 8.0], "900 K": [7.0, 7.0, 7.0, 6.8]}, "highest_power_factor_over_relaxation_time_1e10_W_per_m_K2_s": {"300 K": 14, "600 K": 11, "900 K": 9.8}, "doping_at_that_power_factor_per_cm3": {"300 K": 1e+21, "600 K": 1e+21, "900 K": 1e+21}, "seebeck_coefficient_at_that_power_factor_microvolt_per_K": {"300 K": 230, "600 K": 260, "900 K": 291}, "gap_of_these_bands_eV": 3.15}, "ground_state": {"method": "r²SCAN+rVV10", "program": "dft", "energy_above_hull_meV_per_atom": 62, "magnetic_order": "none"}, "notes_on_the_results": {"notes": ["The holes are so heavy that they may hop rather than move in bands, which the calculation assumes.", "The bands have a gap of 3.15 eV, against a gap of 3.11 eV without spin–orbit coupling.", "Within 0.3 eV of their top, the valence bands have maxima at the zone-boundary point k = (0, 0.5, 0.5) (one valley), at Γ (one valley, 0.07 eV lower), at the zone-boundary point k = (0.5, 0, 0.5) (2 valleys, 0.23 eV lower) and at the zone-boundary point k = (0.5, 0.5, 0) (2 valleys, 0.26 eV lower). Here k is in the reciprocal axes of the conventional cell. Valleys with a barrier of under 15 meV between them count as one.", "The values without an axis are for grains of all orientations side by side. It can conduct under 5% as well along a as it does at best, so the coefficient there is of little use.", "The highest power factor is sought among the dopings of 10¹⁷ to 10²¹ per cm³ that give the coefficient the carriers' own sign, and leave the Fermi level within 0.5 eV of the gap. At 300, 600 and 900 K it is still rising at one of those limits.", "The remaining notes are on the crystal's structure and ground state.", "The crystal's relaxation began in space group P-1 with 8 atoms in the primitive cell, and ended within 0.03 Å of the higher symmetry of space group Immm.", "Spin–orbit coupling narrows the gap in r²SCAN+rVV10 little, if at all. In our tests on such compounds of Pb, Bi or Po, that gap was typically 20 to 30% narrower than HSE06's, which may itself be too wide."]}, "run_times": {"this_property": ["r²SCAN single point, 2 runs (8 atoms): 7 s (72 k-points) and 9 s (288 k-points) on 4 vCPUs (AMD EPYC).", "r²SCAN single point with band energies, 2 runs (8 atoms, 72 k-points): 6 s (bands at 33 k-points) and 12 s (bands at 107 k-points) on 4 vCPUs (AMD EPYC).", "r²SCAN+SOC single point with band energies, 2 runs (8 atoms, 72 k-points): 4 s (bands at 82 k-points) and 24 s (bands at 144 k-points) on 16 vCPUs.", "BoltzTraP2, band interpolation and Boltzmann transport (8 atoms, 11 bands, 186 irreducible k-points): 4 s on 4 vCPUs (AMD EPYC).", "BoltzTraP2, band interpolation and search for valleys (8 atoms, 11 bands, 186 irreducible k-points): 2 s on 4 vCPUs (AMD EPYC).", "Together these used 10 vCPU-minutes."]}}